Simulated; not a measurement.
{"material": "amorphous SiO₂/largely crystalline HfO₂ with an oxide layer of 50% Ta and 50% Y, at 3.6×10¹⁴ cations/cm²", "family": "thinner and thicker dipole layers between amorphous silica and largely crystalline hafnia", "design": {"dopant": "Y", "codopant": "Ta", "share": 50, "cations": 4}, "added_cations_1e14_per_cm2": {"Ta": 1.81, "Y": 1.81}, "method": "Learned potentials made this structure. NEP89 quenched the two films, and PET-MAD relaxed them, and then, with every mass set to 25 u, melted the middle of the stack at 5000 K, held it at 3200 K for 4.5 ps, cooled it to 1400 K in 9 ps and then to 100 K, and relaxed it. r²SCAN at 500 eV (PAW, Γ point, dipole correction) then relaxed it for up to 12 steps, towards 0.12 eV/Å. Atoms tagged 0 stayed where the potentials put them, and those tagged 2 moved as one body. The undoped stacks' and crystalline oxides' values were calculated beforehand in the DFT code, with the same PAW files. A threshold shift is the vacuum step of a blank, which is the same stack with a layer of HfO₂, less this stack's. The blank's layer has as many cations as this one. What HSE06 adds to the blank is taken from a blank with eight. No cell was tested for whether bonds still join the silica to the hafnia.", "check_against_measurements": "At this dose the method failed its check. With La, Al and Y, mean shifts from the blank were 0.165 V off, where predicting no shift gives 0.166, though the three came out in the measured order. From the stack with no layer, which wasn't the check's zero, they were 0.05 V off. The measured values were interpolated or scaled from other doses, and the other elements and quantities are unchecked at this one. Measured with Ta alone, in other stacks: about +0.1 V from a cap of unknown dose (Sato et al., VLSI Symposium 2008). Measured with Y alone, in other stacks: −0.14 V for 0.1 nm of its oxide, and −0.22 V for 0.7 nm (Zheng et al., IEEE Transactions on Electron Devices, 2022).", "limits": "There is no silicon channel, gate metal or fixed charge, and the layer was put at the interface by hand. The potentials have no explicit long-range electrostatics. PET-MAD's energies favour large dipoles more than r²SCAN's do, so it probably exaggerates differences between layers. The slab's free faces can set its gap. The melt's height is fixed by an assumed volume for each oxide, which the added thickness mostly repeats.", "note": "This is one small glass. Its step scatters from glass to glass by 0.6 to 1.2 V, depending on the layer, so only the mean of many is a prediction. A state's shares are as the DFT code divides it among the atoms, and another division would give other shares.", "zero_of_the_shifts": "The blank only adds HfO₂ to HfO₂, which should shift nothing, yet its vacuum step lies 0.21 ± 0.05 V from that of the stack with no layer, for an unknown cause. So the zero of these shifts is unsure by about that much, and those from the blank were mostly more negative than the measured ones. This layer's mean shift is negative from the blank and positive from the stack with no layer, so the calculation doesn't show which way it moves a threshold.", "threshold_shift_of_all_cells_V": {"mean": -0.13, "standard_error": 0.082, "cells": 127, "mean_from_the_stack_with_no_layer": 0.084}, "r2SCAN": {"vacuum_step_hafnia_less_silica_eV": -1.698, "slab_gap_eV": 4.134, "highest_filled_state_shares": {"Si": 0.01, "O": 0.95, "Hf": 0.01, "Y": 0.01, "Ta": 0.01}, "lowest_empty_state_shares": {"Si": 0.02, "O": 0.42, "Hf": 0.15, "Y": 0.0, "Ta": 0.41}, "threshold_shift_V": -0.518, "largest_force_left_eV_per_angstrom": 0.097, "dopants": {"Ta": {"effective_coordination_number": 4.87, "oxygen_bond_angstrom": 1.936, "share_of_its_oxygens_on_Si": 0.36, "share_of_its_oxygens_on_Hf": 0.45}, "Y": {"effective_coordination_number": 5.07, "oxygen_bond_angstrom": 2.272, "share_of_its_oxygens_on_Si": 0.3, "share_of_its_oxygens_on_Hf": 0.6}}, "Si_O_Si_bridges": 44, "oxygens_on_one_Si": 8, "O_O_bonds": 0}, "structure_from_the_learned_potentials": {"cell_angstrom": [10.5, 10.5, 28.0], "elements": "Si O Si Si Si O O Si O O Si O O O O O Si O Si O O O O Si O Si Si O O O O Si O O O Si Si Si O O O Si Si Si Si O Si O O O O O O Si O O Si O O O O O O O O O Si O O Si O O Hf Hf O O O O Hf O Hf O O O O O O O Hf O O O O Hf Hf O O O Hf Hf O O Hf Hf O O O Hf O O O O O O O Hf Hf O Hf O O O O O O O O Hf O Hf O Hf Hf O O Hf O Hf O Hf O Hf Hf O Y O O Ta O O O O Ta O O Y", "tags": "000101000001100001110101011000110100001110110110101011000011010011101011212221211122111211212222122122212211221122212211112211121211211221221111111111111111", "positions_angstrom": [[4.517, 4.554, 6.182], [3.075, 4.313, 6.876], [4.161, 9.939, 6.2], [6.978, 8.665, 12.335], [8.043, 7.101, 6.265], [4.086, 0.801, 10.27], [4.951, 3.144, 5.526], [3.866, 0.668, 8.68], [1.1, 3.578, 8.543], [8.564, 9.489, 8.631], [5.426, 1.963, 6.543], [9.977, 0.252, 10.758], [0.211, 2.716, 12.109], [9.339, 2.092, 8.271], [1.422, 2.11, 6.435], [8.844, 5.83, 5.669], [1.598, 0.598, 7.016], [6.743, 1.312, 14.895], [3.479, 1.252, 11.714], [7.61, 9.576, 11.117], [9.036, 8.365, 6.327], [4.347, 5.409, 11.849], [6.899, 2.22, 7.109], [7.044, 4.43, 13.098], [2.257, 0.732, 8.494], [5.658, 6.144, 11.215], [8.978, 9.504, 10.242], [7.51, 6.721, 7.763], [4.508, 1.939, 7.897], [8.569, 0.456, 6.374], [0.452, 7.934, 12.742], [0.726, 7.73, 14.326], [5.689, 4.797, 7.289], [3.208, 4.498, 14.08], [2.621, 10.382, 5.98], [6.006, 6.187, 8.062], [9.541, 4.578, 6.384], [8.461, 1.982, 6.89], [8.273, 7.658, 12.776], [5.837, 7.66, 11.722], [9.624, 8.01, 10.566], [9.264, 9.726, 7.164], [4.139, 4.098, 12.812], [2.188, 5.282, 15.092], [1.624, 3.633, 6.99], [1.906, 0.781, 11.914], [0.279, 1.043, 11.987], [5.227, 0.574, 5.728], [6.941, 5.279, 11.726], [0.638, 4.596, 6.125], [0.791, 4.496, 15.287], [5.017, 7.252, 7.341], [10.287, 0.501, 13.413], [9.675, 7.231, 12.002], [9.304, 4.631, 8.018], [4.519, 5.859, 5.192], [5.155, 7.275, 5.714], [0.322, 10.137, 7.208], [7.286, 5.401, 14.371], [0.615, 9.062, 15.227], [6.736, 7.377, 5.33], [8.399, 3.531, 12.89], [4.384, 8.617, 5.293], [4.37, 9.854, 7.839], [9.963, 6.769, 14.73], [9.371, 3.719, 10.33], [9.648, 3.943, 11.891], [8.979, 3.137, 5.868], [2.024, 6.8, 14.532], [10.008, 3.449, 8.903], [5.659, 6.074, 9.614], [9.915, 5.576, 12.034], [3.732, 2.814, 21.288], [2.046, 6.431, 18.618], [8.975, 1.403, 20.803], [3.734, 1.442, 22.763], [1.985, 3.932, 20.986], [3.75, 0.02, 18.752], [0.233, 2.817, 21.284], [0.264, 1.814, 15.731], [5.494, 1.105, 18.67], [0.314, 5.248, 18.278], [5.48, 1.403, 20.802], [3.73, 6.701, 22.734], [3.768, 9.505, 15.26], [0.238, 7.733, 19.123], [7.246, 0.011, 18.889], [1.987, 9.188, 20.974], [5.465, 6.441, 18.698], [5.531, 2.574, 17.29], [7.232, 4.262, 22.807], [8.75, 2.577, 17.066], [3.729, 4.259, 22.808], [0.235, 8.072, 21.254], [5.48, 5.41, 22.372], [8.981, 3.929, 20.992], [6.399, 9.547, 13.514], [3.738, 9.498, 22.792], [8.985, 0.147, 22.38], [0.284, 9.071, 17.417], [5.48, 3.93, 20.996], [0.234, 4.262, 22.801], [7.235, 8.068, 21.259], [3.89, 3.809, 17.528], [0.232, 6.702, 22.726], [5.478, 6.657, 20.78], [3.761, 2.508, 19.172], [9.083, 6.334, 18.687], [5.49, 9.186, 20.977], [1.984, 6.661, 20.776], [1.909, 10.442, 17.056], [2.796, 5.346, 16.612], [7.23, 1.444, 22.764], [0.236, 9.499, 22.792], [0.234, 1.443, 22.754], [8.979, 1.162, 18.665], [3.736, 8.069, 21.256], [7.23, 6.702, 22.735], [7.146, 3.828, 17.615], [3.718, 7.75, 19.128], [5.642, 3.659, 13.32], [2.103, 2.784, 17.298], [8.976, 6.658, 20.777], [7.239, 9.499, 22.798], [5.563, 5.06, 17.158], [3.708, 5.206, 18.969], [0.19, 10.484, 18.881], [1.984, 5.41, 22.365], [7.323, 8.151, 15.522], [7.23, 2.816, 21.289], [0.163, 2.509, 19.002], [7.169, 9.024, 17.415], [8.982, 5.41, 22.367], [1.991, 7.888, 17.246], [7.27, 7.775, 19.063], [5.487, 0.148, 22.381], [1.988, 1.405, 20.801], [0.216, 3.462, 16.9], [8.985, 9.187, 20.975], [1.988, 0.148, 22.378], [5.605, 10.333, 16.918], [1.97, 1.243, 18.674], [3.751, 9.101, 17.252], [8.531, 5.234, 16.801], [1.897, 0.565, 14.908], [8.936, 10.27, 16.944], [3.846, 1.613, 15.122], [5.144, 0.35, 14.609], [7.314, 5.242, 19.038], [7.266, 2.527, 19.189], [4.334, 0.507, 12.833], [3.527, 2.872, 11.947], [8.288, 6.61, 15.432], [9.12, 7.682, 17.163], [5.41, 7.847, 17.278], [8.853, 0.981, 15.041]]}, "structure_after_r2SCAN": {"cell_angstrom": [10.5, 10.5, 28.0], "elements": "Si O Si Si Si O O Si O O Si O O O O O Si O Si O O O O Si O Si Si O O O O Si O O O Si Si Si O O O Si Si Si Si O Si O O O O O O Si O O Si O O O O O O O O O Si O O Si O O Hf Hf O O O O Hf O Hf O O O O O O O Hf O O O O Hf Hf O O O Hf Hf O O Hf Hf O O O Hf O O O O O O O Hf Hf O Hf O O O O O O O O Hf O Hf O Hf Hf O O Hf O Hf O Hf O Hf Hf O Y O O Ta O O O O Ta O O Y", "tags": "000101000001100001110101011000110100001110110110101011000011010011101011212221211122111211212222122122212211221122212211112211121211211221221111111111111111", "positions_angstrom": [[4.517, 4.554, 6.182], [3.075, 4.313, 6.876], [4.161, 9.939, 6.2], [7.265, 8.472, 12.335], [8.043, 7.101, 6.265], [4.187, 0.619, 10.26], [4.951, 3.144, 5.526], [3.866, 0.668, 8.68], [1.1, 3.578, 8.543], [8.564, 9.489, 8.631], [5.426, 1.963, 6.543], [10.19, 0.119, 10.603], [0.424, 2.538, 11.965], [9.339, 2.092, 8.271], [1.422, 2.11, 6.435], [8.844, 5.83, 5.669], [1.598, 0.598, 7.016], [7.109, 1.138, 14.864], [3.655, 1.045, 11.736], [7.829, 9.433, 11.136], [9.036, 8.365, 6.327], [4.564, 5.232, 11.861], [6.899, 2.22, 7.109], [7.271, 4.223, 12.98], [2.257, 0.732, 8.494], [5.848, 6.007, 11.216], [9.142, 9.395, 10.184], [7.51, 6.721, 7.763], [4.508, 1.939, 7.897], [8.569, 0.456, 6.374], [0.783, 7.657, 12.585], [1.058, 7.332, 14.146], [5.689, 4.797, 7.289], [3.542, 4.1, 14.038], [2.621, 10.382, 5.98], [6.006, 6.187, 8.062], [9.541, 4.578, 6.384], [8.461, 1.982, 6.89], [8.574, 7.465, 12.68], [6.071, 7.491, 11.8], [9.831, 7.9, 10.446], [9.264, 9.726, 7.164], [4.413, 3.845, 12.709], [2.508, 4.886, 15.008], [1.624, 3.633, 6.99], [2.083, 0.578, 11.945], [0.451, 0.864, 11.88], [5.227, 0.574, 5.728], [7.143, 5.104, 11.626], [0.638, 4.596, 6.125], [1.119, 4.093, 15.198], [5.017, 7.252, 7.341], [10.362, 0.234, 13.218], [9.947, 7.058, 11.848], [9.304, 4.631, 8.018], [4.519, 5.859, 5.192], [5.155, 7.275, 5.714], [0.322, 10.137, 7.208], [7.445, 5.174, 14.274], [0.99, 8.647, 15.077], [6.736, 7.377, 5.33], [8.664, 3.391, 12.866], [4.384, 8.617, 5.293], [4.37, 9.854, 7.839], [10.297, 6.355, 14.517], [9.373, 3.586, 10.332], [9.868, 3.782, 11.832], [8.979, 3.137, 5.868], [2.341, 6.382, 14.386], [10.008, 3.449, 8.903], [5.713, 6.063, 9.624], [10.182, 5.407, 11.882], [4.169, 2.197, 21.133], [2.476, 5.868, 18.444], [9.412, 0.786, 20.648], [4.171, 0.825, 22.608], [2.422, 3.315, 20.831], [4.203, -0.553, 18.576], [0.67, 2.2, 21.129], [0.712, 1.332, 15.569], [5.923, 0.571, 18.534], [0.703, 4.7, 18.135], [5.917, 0.786, 20.647], [4.167, 6.085, 22.579], [4.161, 9.152, 15.145], [0.666, 7.169, 18.96], [7.654, -0.55, 18.774], [2.424, 8.572, 20.819], [5.865, 5.884, 18.531], [5.983, 2.07, 17.215], [7.669, 3.645, 22.652], [9.188, 2.08, 16.928], [4.166, 3.643, 22.654], [0.672, 7.455, 21.1], [5.917, 4.793, 22.217], [9.418, 3.312, 20.837], [6.723, 9.371, 13.533], [4.175, 8.881, 22.638], [9.422, -0.47, 22.225], [0.707, 8.567, 17.281], [5.917, 3.313, 20.842], [0.671, 3.645, 22.646], [7.672, 7.452, 21.104], [4.306, 3.238, 17.318], [0.668, 6.085, 22.571], [5.915, 6.04, 20.625], [4.193, 1.925, 19.0], [9.493, 5.8, 18.524], [5.926, 8.57, 20.822], [2.422, 6.045, 20.621], [2.317, 9.947, 16.913], [3.167, 4.894, 16.508], [7.666, 0.827, 22.609], [0.674, 8.882, 22.638], [0.671, 0.826, 22.599], [9.406, 0.627, 18.535], [4.173, 7.452, 21.101], [7.666, 6.085, 22.58], [7.574, 3.316, 17.464], [4.137, 7.157, 18.966], [5.919, 3.358, 13.136], [2.475, 2.318, 17.236], [9.413, 6.041, 20.622], [7.676, 8.882, 22.643], [5.974, 4.542, 16.987], [4.131, 4.616, 18.793], [0.626, 9.928, 18.764], [2.421, 4.793, 22.21], [7.777, 7.807, 15.376], [7.667, 2.199, 21.134], [0.573, 1.937, 18.876], [7.603, 8.512, 17.307], [9.419, 4.793, 22.212], [2.414, 7.388, 17.095], [7.701, 7.196, 18.909], [5.924, -0.469, 22.226], [2.425, 0.788, 20.646], [0.625, 2.953, 16.768], [9.422, 8.57, 20.82], [2.425, -0.469, 22.224], [6.079, 9.889, 16.698], [2.395, 0.706, 18.527], [4.148, 8.579, 17.073], [8.884, 4.79, 16.621], [2.367, 0.125, 14.748], [9.361, 9.789, 16.846], [4.232, 1.311, 15.352], [5.554, 0.117, 14.686], [7.734, 4.672, 18.904], [7.725, 1.962, 19.034], [4.434, 0.355, 12.961], [3.734, 2.672, 11.834], [8.65, 6.215, 15.294], [9.516, 7.2, 17.024], [5.837, 7.366, 17.148], [9.21, 0.567, 14.984]]}, "run_times": ["melt and quench of 2 cells with the learned potential PET-MAD, 64 runs (156 atoms): 2,221 to 5,518 s each on 4 vCPUs (AMD EPYC, Intel Xeon).", "r²SCAN relaxation, 127 runs (156 atoms): 96 to 543 s each on 16 vCPUs (AMD EPYC, Intel Xeon).", "HSE06 single point, 4 runs (156 atoms): 345 to 803 s each on 16 vCPUs (AMD EPYC, Intel Xeon)."]}